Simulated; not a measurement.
{"step": "cyclo[C(CH2)CHCHCHCH]* + O* → cyclo[C(CH)CHCHCHCH]* + OH*", "face": "Ru(0001)", "about": "Part of a network of reactions for the thermal atomic layer deposition of Ru on itself. The slab was cut from the crystal at rev-vdW-DF2's lattice (a = 2.711, c = 4.276 Å), and is 6.4 Å thick, with its lowest 50% of atoms held. In rev-vdW-DF2's tests of this slab with Cl, CO and an adatom, a finer k-mesh than the energies' moved an energy of adsorption by up to 0.01 eV (0.5%), a wider cell (where the site was the same) by 0.01 eV (0.6%), and more held layers by 0.07 eV (3.3%), where the percentages are of those energies' mean size.", "method": "Plane-wave PAW DFT in our DFT code. rev-vdW-DF2 made the structures and vibrations, from starts that learned potentials proposed, and r²SCAN+rVV10, optB88-vdW and RPBE are single points on those structures. optB88-vdW is close kin to rev-vdW-DF2, so their agreement shows little, and RPBE has no dispersion, so it binds large fragments too weakly. A star marks what is adsorbed. Each fragment is alone in its cell on a clean face, where a film that grows is crowded and rough. Energies are electronic, with no zero-point energy unless they say so. The slab is Ru64, with its lowest 32 atoms held, in a cell of 1.02 nm² by 22.5 Å, with a dipole correction. Its k-mesh is 2×2 shifted for structures and 3×3 shifted for energies, which are extrapolated from a Gaussian smearing of 0.2 eV. Each energy had a search for lower electronic states. rev-vdW-DF2's also tested for a magnet, and the other methods have spin only where it found one. Wavenumbers are with the slab held still, so by the reduced mass the stretch of a bond to one of its atoms is too low, by up to about half where that atom is much the lighter. Reactants and products are each at their lowest found, and apart, from runs that aren't among those timed here. Atoms count as bonded within 1.22 times the sum of their covalent radii plus 0.1 Å, and hollows of different stacking aren't told apart.", "search": "The learned potential PET-MAD began 18 scans and 40 guesses with the bonds half made, and refined the lowest, which it also tried at 24 other places. Another learned potential climbed from 32 copies of the lowest tops. DFT tried 2 of the lowest paths, and a lower one may exist. Moves between sites and conformers are taken to be faster than the step. One calculator jumped between all these structures, which is the likely cause of any warning on its trajectory's energy.", "known_errors": ["Against 15 barriers of small molecules on Ru, Rh, Ir and NiAl, derived from measurements (three are those of functionals that match molecular beams, one of them RPBE), the mean absolute error was 0.41 eV (46% of the mean size) in rev-vdW-DF2, 0.50 (55%) in r²SCAN+rVV10, 0.35 (39%) in optB88-vdW and 0.16 (18%) in RPBE. On average rev-vdW-DF2 put the 7 from the gas 0.56 eV (77%) too low, the 5 splittings on the surface 0.29 eV (31%) too low and the 3 recombinations 0.28 eV (22%) too high. In rev-vdW-DF2, 29 differences between them of over 0.2 eV (0.87 on average) were 58% off, and 86% had the right sign. So rev-vdW-DF2 missed our pass mark (0.2 eV and 25%, with differences under 50% off and 85% right in sign). RPBE met it. Trends between faces are barely tested. No measured case had a halogen, a precursor or a large ligand, or was on Mo or a silicide.", "A random 162 steps were searched again on PET-MAD alone, about three times as hard and from another seed. In rev-vdW-DF2 its top was over 0.1 eV lower (about 14% of a typical barrier) in 24, and that much higher in 11. Only 10 of the lower ones were converged saddles that lead to the products, and those were at most 0.5 eV lower.", "As a test of the program alone, VASP made r²SCAN+rVV10 single points on the same structures for 1099 steps of smaller fragments without spin. Its barriers differed from our DFT code's by a mean 0.004 eV (0.6% of their mean size), and by at most 0.03."], "outcome": "The top is a saddle that was converged on DFT's forces, with a negative curvature along its mode. DFT relaxations from its two sides gave the structures before and after it. Those could stop at 0.05 eV/Å, so either may be a shelf and no true minimum.", "top_above_the_reactants_eV": {"rev-vdW-DF2": 1.76, "r²SCAN+rVV10": 1.82, "optB88-vdW": 1.9, "RPBE": 1.87, "range": "0.14 eV, 8% of their mean size (0.14 eV without RPBE)"}, "reaction_energy_eV": {"rev-vdW-DF2": 0.89, "r²SCAN+rVV10": 0.9, "optB88-vdW": 1.0, "RPBE": 0.98, "range": "0.11 eV, 12% of their mean size (0.11 eV without RPBE)", "signs": "agree"}, "rates": {"about": "By transition-state theory, at kT/h over the highest in free energy of the top and the two sides, with no tunnelling, diffusion or count of equivalent paths. Where two fragments meet, a constant is per site, and is to be multiplied by both coverages. The adsorbate's atoms vibrate harmonically on a rigid slab, with imaginary modes and those under 50 cm⁻¹ raised to that, which understates the entropy of what is loosely bound.", "°C": [200, 300, 400], "forward": {"rev-vdW-DF2_zero_point_change_to_the_top_eV": -0.19, "rev-vdW-DF2_prefactor_over_the_top_at_300_°C_per_s": "8.0e+12", "log10_rate_constant_per_s": {"rev-vdW-DF2": [-3.9, -0.9, 1.2], "r²SCAN+rVV10": [-4.6, -1.5, 0.7], "optB88-vdW": [-5.4, -2.1, 0.2], "RPBE": [-5.1, -1.9, 0.3], "range": [1.5, 1.2, 1.0], "range_without_RPBE": [1.5, 1.2, 1.0]}}, "backward": {"rev-vdW-DF2_zero_point_change_to_the_top_eV": -0.11, "rev-vdW-DF2_prefactor_over_the_top_at_300_°C_per_s": "3.8e+12", "log10_rate_constant_per_s": {"rev-vdW-DF2": [4.5, 5.9, 6.9], "r²SCAN+rVV10": [3.9, 5.4, 6.5], "optB88-vdW": [4.2, 5.7, 6.7], "RPBE": [4.2, 5.7, 6.7], "range": [0.6, 0.5, 0.4], "range_without_RPBE": [0.6, 0.5, 0.4]}}}, "in_rev-vdW-DF2": {"apart": {"cyclo[C(CH2)CHCHCHCH]*": "C to 1 Ru (×5)", "O*": "O to 3 Ru", "cyclo[C(CH)CHCHCHCH]*": "C to 3 Ru; C to 1 Ru (×5)", "OH*": "O to 3 Ru"}, "along_the_path": {"before": {"eV_against_the_top_on_the_structures_mesh": -1.5, "parting_C1–H3_Å": 1.09, "forming_H3–O13_Å": 3.31, "bonded": "C to 1 Ru (×6); O to 3 Ru"}, "top": {"eV_against_the_top_on_the_structures_mesh": 0.0, "parting_C1–H3_Å": 1.51, "forming_H3–O13_Å": 1.24, "bonded": "C to 2 Ru; H to 1 Ru; C to 1 Ru (×5); O to 3 Ru"}, "after": {"eV_against_the_top_on_the_structures_mesh": -0.72, "parting_C1–H3_Å": 4.15, "forming_H3–O13_Å": 0.97, "bonded": "C to 3 Ru; C to 1 Ru (×5); O to 3 Ru"}}, "at_the_top": {"bonds_to_the_slab_Å": {"C1–Ru(s)": [2.16, 2.26], "H3–Ru(s)": [1.95], "C4–Ru(s)": [2.2], "C5–Ru(s)": [2.31], "C7–Ru(s)": [2.22], "C9–Ru(s)": [2.48], "C11–Ru(s)": [2.15], "O13–Ru(s)": [2.05, 2.12, 2.19]}, "own_bonds_Å": {"C1–C4": 1.45, "C4–C5": 1.45, "C5–C7": 1.47, "C7–C9": 1.44, "C4–C11": 1.48, "C9–C11": 1.46, "H3–O13": 1.24}, "bader_charge_e": -1.25, "bader_charges_e": {"C1": -0.45, "C4": -0.07, "C5": -0.13, "C7": -0.12, "C9": -0.12, "C11": -0.13, "O13": -0.95}, "work_function_eV": {"clean": 5.3, "with_it": 4.44}, "d_band_centre_of_the_bonded_atoms_when_clean_eV": -1.46, "largest_move_of_a_slab_atom_Å": 0.12, "wavenumbers_cm-1": "1522i 84 130 193 253 294 312 330 359 428 440 492 579 620 636 658 726 742 762 780 854 873 958 968 996 1024 1107 1169 1195 1251 1306 1311 1348 1398 2826 3049 3060 3087 3102", "structure_Å": "C1 0.00 0.00 1.73; H2 -0.77 -0.64 2.23; H3 -0.80 1.28 1.86; C4 1.39 -0.17 2.12; C5 2.07 -1.45 2.21; H6 1.61 -2.37 2.59; C7 3.51 -1.20 2.24; H8 4.23 -1.88 2.69; C9 3.70 0.22 2.17; H10 4.62 0.72 2.48; C11 2.41 0.90 2.10; H12 2.24 1.85 2.62; O13 -1.64 2.07 1.43; Ru(s) 1.18 -1.06 0.12; Ru(s) -0.15 1.32 0.02; Ru(s) 3.92 -1.06 0.06; Ru(s) 2.53 1.32 -0.01; Ru(s) -2.96 1.27 0.07; Ru(s) -1.53 3.68 0.05"}}, "run_times": ["a search for a fragment's poses with the learned potential PET-MAD (76 atoms): 419 s on 16 vCPUs (AMD EPYC).", "a search for a step's saddles with the learned potential PET-MAD (77 atoms): 1,115 s on 16 vCPUs (AMD EPYC).", "rev-vdW-DF2 search for a saddle and its ends in our DFT code, with the learned potential PET-MAD choosing the steps (77 atoms): 796 s on 16 vCPUs (AMD EPYC).", "rev-vdW-DF2 relaxation of a slab in our DFT code (64 atoms): 29 s on 16 vCPUs (AMD EPYC).", "rev-vdW-DF2 single point on a slab in our DFT code, with a search for lower electronic states, 3 runs (64 to 77 atoms): 16 to 814 s each on 16 vCPUs (AMD EPYC, Intel Xeon).", "r²SCAN+rVV10 single point on a slab in our DFT code, with a search for lower electronic states, 2 runs (64 to 77 atoms): 130 to 140 s each on 16 vCPUs (AMD EPYC).", "optB88-vdW single point on a slab in our DFT code, with a search for lower electronic states, 2 runs (64 to 77 atoms): 32 to 75 s each on 16 vCPUs (AMD EPYC, Intel Xeon).", "RPBE single point on a slab in our DFT code, with a search for lower electronic states, 2 runs (64 to 77 atoms): 24 to 103 s each on 16 vCPUs (AMD EPYC, Intel Xeon).", "searches for saddles and their ends with a learned potential, and not DFT (77 atoms): 17 s on one shared H100.", "rev-vdW-DF2 force constants of an adsorbate by finite differences in our DFT code, 3 runs (77 atoms): 283 to 878 s each on 16 vCPUs (AMD EPYC, Intel Xeon)."]}